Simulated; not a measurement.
{"formula": "AgTe", "space_group": "Pnma", "property": "the gap in a hybrid made for molecules, with unscreened exchange at long range", "method": {"name": "a long-range corrected hybrid, starting from the crystal as relaxed in r²SCAN+rVV10", "program": "dft", "settings": {"hybrid": "CAM-B3LYP"}, "run_in": "CAM-B3LYP", "as_run": ["The DFT code calculated the crystal as relaxed in r²SCAN+rVV10, with no atom moved, in CAM-B3LYP, which has 19% exact exchange at short range and 65% at long range, with parameters fitted to molecules."], "in_general": "CAM-B3LYP (Yanai et al., 2004) and LC-ωPBE (Vydrov and Scuseria, 2006) lack a crystal's screening. Spin–orbit coupling and zero-point motion are left out. Allowing for those, in our tests CAM-B3LYP's gaps were 1 to 3 eV too wide in semiconductors and main-group oxides, and LC-ωPBE's 4 to 5, reaching 5 and 7 with partly filled d shells. CAM-B3LYP was within about 1 eV in alkali halides and alkaline-earth fluorides. The DFT code gives the levels and the moments. Our own scripts find the band edges, taking levels between the k-mesh's points from a like hybrid of shorter range.", "caveats": ["Spin–orbit coupling, which is left out, may narrow this gap. In our tests on 257 tellurides, pooled over methods from PBE and r²SCAN to hybrids and G₀W₀, it took 0.2 eV off the gap in the median, and up to 0.6."]}, "notes": ["The DFT code calculated the crystal as relaxed in r²SCAN+rVV10, with no atom moved, in CAM-B3LYP, which has 19% exact exchange at short range and 65% at long range, with parameters fitted to molecules."], "structure": {"cell": {"a": 19.889, "b": 8.942, "c": 4.656}, "sites": [["Ag", "4c", 0.0579, 0.25, 0.2106], ["Ag", "4c", 0.3457, 0.25, 0.2152], ["Ag", "8d", 0.0688, 0.0039, 0.6088], ["Te", "4c", 0.2402, 0.25, 0.8106], ["Te", "4c", 0.4747, 0.25, 0.7989], ["Te", "8d", 0.1586, 0.0227, 0.069]], "relaxed_in": "r²SCAN+rVV10", "starting_structure": "a measured one from the Crystallography Open Database"}, "values": {"band_gap_by_CAM-B3LYP_in_eV": 3.07}, "notes_on_the_results": {"notes": ["Band gap (CAM-B3LYP): 3.07 eV, direct, at Γ. Spin–orbit coupling, which is left out, may narrow this gap. In our tests on 257 tellurides, pooled over methods from PBE and r²SCAN to hybrids and G₀W₀, it took 0.2 eV off the gap in the median, and up to 0.6. r²SCAN+rVV10's own gap is 0.54 eV, from a point near k = (0, 0, 0.11) to Γ, and its least direct gap is 0.57 eV. Here k is in the reciprocal axes of the conventional cell."]}, "run_times": {"this_calculation": ["CAM-B3LYP single point (32 atoms, 15 k-points): 5.1 min on 32 vCPUs (Intel Xeon).", "The DFT code, double-range-separated hybrid single point with band energies (32 atoms, 15 k-points, bands at 9 k-points): 13 min on 32 vCPUs (Intel Xeon).", "Together these used 9.8 vCPU-hours."]}}